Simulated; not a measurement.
{"formula": "La12Ru6In", "space_group": "Im-3", "property": "electric field gradients and quadrupole couplings", "method": {"name": "r²SCAN", "program": "dft", "known_error": "In our tests on 74 crystals, 83 quadrupole couplings of various elements lay typically 10% from the measured ones, and within 25% four times in five, though small ones can be far off."}, "notes": ["The gradients are for atoms at rest. Vzz is the tensor's principal value of largest size. A coupling is the size of eQVzz/h, for the isotope's tabulated quadrupole moment Q (Stone, IAEA, INDC(NDS)-0833, 2021).", "Spin–orbit coupling is left out, which can move the gradients at and beside In. In our tests it moved some heavy elements' by next to nothing, and Bi's in Bi₂Se₃ by over half."], "caution": "Some of these results are doubtful; see the notes after them.", "structure": {"cell": {"a": 10.328}, "sites": [["La", "24g", 0, 0.1967, 0.3127], ["Ru", "12e", 0.1342, 0, 0.5], ["In", "2a", 0, 0, 0]], "relaxed_in": "r²SCAN", "starting_structure": "a calculated one from the Alexandria database"}, "values": {"sites": {"La": {"Vzz_1e21_V_per_m2": -13.9, "asymmetry": 0.5, "Vzz_axis": "at 88° to its shortest bond (to Ru)", "isotope": "139La", "quadrupole_coupling_size_MHz": 69.1, "highest_NQR_line_MHz": 14.4}, "Ru": {"Vzz_1e21_V_per_m2": 7.08, "asymmetry": 0.75, "isotope": "101Ru", "quadrupole_coupling_size_MHz": 78.7, "highest_NQR_line_MHz": 21.7}, "In": {"Vzz_1e21_V_per_m2": 0.0}}}, "ground_state": {"method": "r²SCAN", "program": "dft", "energy_above_hull_meV_per_atom": 73, "magnetic_order": "none"}, "notes_on_the_results": {"notes": ["At Ru, a coarser mesh of k-points may change the gradient by up to a quarter, or by 0.04 × 10²¹ V/m² where it is small."]}, "run_times": {"this_property": ["r²SCAN single point with electric field gradients, 2 runs (19 atoms): 8 s (6×6×6 k-mesh) and 9 s (7×7×7 k-mesh) on 16 vCPUs (AMD EPYC)."]}}